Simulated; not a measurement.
{"formula": "Fe2Pd3Cu3", "space_group": "Immm", "property": "orbital make-up of the electronic states", "method": {"name": "r²SCAN, with Löwdin's projections of the states", "program": "our DFT code", "known_error": "In our tests on 61 crystals, our DFT code and VASP agreed within 0.05 eV on a centre and 1 point on a share nine times in ten, but another choice of orbitals often changes a share by 10 to 60% of itself, and typically moves a centre by 0.1 eV, or by 0.3 for an early metal's d and 0.7 for a metal's p."}, "notes": ["Our DFT code projects the states on free atoms' orbitals, made orthogonal by Löwdin's method, and our own script averages over energy, so counts and shares are approximate.", "A shell's centre is the mean energy of the middle 80% of its filled states, over all its element's atoms, and its marks are the means around their 10% and 90% points. Its count includes its share of the bonds, so a formally empty shell has one too.", "Energies are from the Fermi level, and states are counted down to −12 eV. A shell may have gaps between its marks, so its centre is a mean and needn't be a level. Weight in a distant band can pull a mark far out, and the centre too.", "Densities of states are of both spins, and are converged to about 5%, except beside narrow peaks and in dips. Those at the Fermi level are averaged over about 0.1 eV, so beside a steep edge they take in its tail.", "The rest of the states lies in shells that aren't named, such as most elements' outer s, or in no orbital, as between the atoms. Most metals' empty p shells aren't projected on, so their neighbours' counts and shares take in part of that weight.", "The remaining notes are on the crystal's structure and ground state.", "r²SCAN puts the magnetic metals Cr, Fe and Co too low in energy beside many of their compounds, so one that has been made can seem unstable, most of all where that element is among its competing phases.", "r²SCAN can give a metal moments that are too large, or that the real one lacks, and can choose the wrong order."], "values": {"filled_shells": {"Fe 3d": {"electrons_per_atom": 6.6, "centre_eV": -3.18, "lower_mark_eV": -5.2, "upper_mark_eV": -0.8}, "Pd 4d": {"electrons_per_atom": 9.4, "centre_eV": -3.19, "lower_mark_eV": -5.1, "upper_mark_eV": -1.2}, "Cu 3d": {"electrons_per_atom": 9.8, "centre_eV": -2.67, "lower_mark_eV": -4.3, "upper_mark_eV": -1.4}}, "states_at_the_fermi_level_per_eV_per_atom": 0.51, "mean_states_per_eV_per_atom_in_ranges_from_the_fermi_level": {"−1.5 to 0 eV": 1.0, "−0.3 to 0 eV": 0.52, "0 to 0.3 eV": 0.51, "0 to 1.5 eV": 0.56}, "shares_at_the_fermi_level_percent": {"Fe 3d": 38, "Pd 4d": 22, "Cu 3d": 12, "the rest": 28}, "states_at_the_fermi_level_per_eV_per_atom_of_its_element": {"Fe 3d": 0.78, "Pd 4d": 0.3, "Cu 3d": 0.16}}, "structure": {"cell": {"a": 3.539, "b": 3.818, "c": 15.436}, "sites": [["Fe", "4i", 0, 0, 0.251], ["Pd", "2a", 0, 0, 0], ["Pd", "4j", 0.5, 0, 0.3711], ["Cu", "2c", 0.5, 0.5, 0], ["Cu", "4j", 0.5, 0, 0.1271]], "relaxed_in": "r²SCAN", "starting_structure": "a calculated one from the Alexandria database"}, "ground_state": {"method": "r²SCAN", "program": "our DFT code", "energy_above_hull_meV_per_atom": 62, "magnetic_order": "ferromagnetic"}, "notes_on_the_results": {"notes": ["Within 1.5 eV of the Fermi level the density of states, per eV and atom and averaged over about 0.1 eV, is highest (1.79) at the lower end of that range. Within 1.5 eV of the Fermi level it is lowest (0.46) at +1.15 eV."]}, "run_times": {"this_property": ["Our DFT code, r²SCAN single point with density of states (8 atoms, 10×10×10 k-mesh, 19×19×19 k-mesh for the density of states, spin-polarised): 1.9 min on 16 vCPUs (AMD EPYC)."]}}